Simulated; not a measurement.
{"formula": "Ba3Au2In3", "space_group": "Cmcm", "property": "Bader charges", "method": {"name": "r²SCAN, with Bader's analysis of the density", "program": "our DFT code", "known_error": "In our tests on over 100 crystals, our DFT code's and VASP's mean charges of an element differed by 0.01 e in the median, and by about 0.3 e at most, in perchlorates, where our DFT code's match a calculation with all the electrons."}, "notes": ["Sites are numbered by element in the order of the structure's list, and are given only where an element's atoms differ by 0.05 e or more.", "A Bader charge is not an oxidation state: in a salt it's usually smaller, and in an alloy it also counts how the atoms share the space.", "Our own script averages the atoms' charges, and gives any maximum of the density on a bond between two like atoms of a non-metal or metalloid to those atoms.", "Electrons between the atoms, as in an electride, count as an atom's unless the density has a maximum there.", "The values leave out spin–orbit coupling."], "structure": {"cell": {"a": 4.767, "b": 12.193, "c": 17.896}, "sites": [["Ba", "4c", 0, 0.1654, 0.25], ["Ba", "8f", 0, 0.4563, 0.1062], ["Au", "8f", 0, 0.254, 0.6145], ["In", "4c", 0, 0.871, 0.25], ["In", "8f", 0, 0.1729, 0.0363]], "relaxed_in": "r²SCAN", "starting_structure": "a calculated one from the Alexandria database"}, "values": {"mean_charges_e": {"Ba": 1.2, "Au": -1.25, "In": -0.36}, "charges_of_unlike_sites_e": {"In1": -0.71, "In2": -0.19}, "mean_basin_volumes_Å3": {"Ba": 30.6, "Au": 32.8, "In": 34.1}}, "ground_state": {"method": "r²SCAN", "program": "our DFT code", "energy_above_hull_meV_per_atom": 65, "magnetic_order": "none"}, "run_times": {"this_property": ["Our DFT code, r²SCAN single point with Bader charges (16 atoms, 192 k-points): 31 s on 16 vCPUs (AMD EPYC)."]}}